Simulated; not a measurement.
{"formula": "MnAuZn", "space_group": "P-62m", "property": "relaxed structure and formation energy", "method": {"name": "r²SCAN", "program": "our DFT code", "known_error": "On magnetic metals in our tests, it missed measured formation enthalpies by 0.08 eV per atom and volumes by 2% on average. Its competing phases and elements may have used any of our builds. Put on one zero, their energies agreed within 0.13 meV per atom in nine of ten, but about one magnetic run in fifty ended in another state."}, "notes": ["A learned potential took the relaxation's first steps, and DFT finished it. No distortion of lower symmetry was looked for, except any that an order of spins or orbitals brings, so the crystal may be unstable against one.", "The values with spin–orbit coupling rest on a further run, with no atom moved and the spins started along c. All the others leave it out. In our tests on six compounds, our DFT code and VASP differed by 0.01 eV per atom on average in the coupling's effect on the formation energy.", "The hull is built from a list of measured and predicted phases of these elements, in the same method. Most of those were relaxed by a learned potential and then loosely by DFT, which in a few left the potential's cell as it was.", "In our tests the cohesive energies of 22 transition metals missed by 0.4 eV per atom on average, and a compound carries its elements' errors in proportion.", "The states at the Fermi level are averaged over about 0.1 eV.", "A label such as Au1 counts that element's sites, in the structure's order.", "The formation energy is relative to antiferromagnetic δ-Mn (lower in r²SCAN than its usual form), fcc Au and hcp Zn.", "Our list of phases has no other structure of this formula, so none was compared.", "r²SCAN can give a metal moments that are too large, or that the real one lacks, and can choose the wrong order.", "r²SCAN's large moments on Mn made several metals' volumes over 5% too large in our tests."], "structure": {"cell": {"a": 7.394, "c": 3.024}, "sites": [["Mn", "3f", 0.3744, 0, 0], ["Au", "1a", 0, 0, 0], ["Au", "2d", "1/3", "2/3", 0.5], ["Zn", "3g", 0.7047, 0, 0.5]], "relaxed_in": "r²SCAN", "before_relaxation": {"source": "a calculated one from the Alexandria database", "space_group": "P-62m", "cell": {"a": 7.434, "c": 3.022}, "sites": [["Mn", "3f", 0.3743, 0, 0], ["Au", "1a", 0, 0, 0], ["Au", "2d", "1/3", "2/3", 0.5], ["Zn", "3g", 0.7045, 0, 0.5]]}}, "values": {"formation_energy_eV_per_atom": -0.25, "energy_above_hull_meV_per_atom": 22, "cohesive_energy_eV_per_atom": 2.96, "band_gap_eV": 0.0, "states_at_fermi_level_per_eV_per_atom": 0.4, "unenhanced_sommerfeld_coefficient_mJ_per_K2_per_mol_of_atoms": 0.95, "density_g_per_cm3": 11.04, "volume_Å3_per_atom": 15.91, "magnetic_order": "ferromagnetic", "kind_of_order_is_decided_in_this_method": true, "net_moment_μB_per_formula_unit": 4.06, "formation_energy_with_spin_orbit_eV_per_atom": -0.271, "band_gap_with_spin_orbit_eV": 0.0, "states_at_fermi_level_with_spin_orbit_per_eV_per_atom": 0.42, "dimensions_of_bonding": 3, "is_polar": false, "nearest_neighbours_Å": {"Au–Zn": 2.62, "Mn–Au": 2.77}, "neighbours": {"Mn": "5 Au (1 at 2.77 and 4 at 2.78 Å), 6 Zn (2 at 2.87 and 4 at 2.94 Å) and 2 Mn at 3.02 Å", "Au1": "6 Zn at 2.66 Å, 3 Mn at 2.77 Å and 2 Au at 3.02 Å", "Au2": "3 Zn at 2.62 Å, 6 Mn at 2.78 Å and 2 Au at 3.02 Å", "Zn": "4 Au (2 at 2.62 and 2 at 2.66 Å), 6 Mn (2 at 2.87 and 4 at 2.94 Å) and 2 Zn at 3.02 Å [anticuboctahedron]"}, "lowest_mixture_of_other_formulas": [{"formula": "AuZn3", "space_group": "Pm-3n", "share_of_atoms": 0.444, "formation_energy_eV_per_atom": -0.18, "structure_is_from": "the Materials Project"}, {"formula": "Mn2Au", "space_group": "I4/mmm", "share_of_atoms": 0.333, "formation_energy_eV_per_atom": -0.344, "structure_is_from": "the Materials Project"}, {"formula": "MnAu", "space_group": "P4/mmm", "share_of_atoms": 0.222, "formation_energy_eV_per_atom": -0.345, "structure_is_from": "the Materials Project"}], "energy_above_that_mixture_meV_per_atom": 22}, "run_times": {"relaxation_and_ground_state": ["The learned potential PET-OMat, first guess at the structure, which DFT may not use (9 atoms): 11 s on 4 vCPUs (AMD EPYC).", "Our DFT code, r²SCAN single point, 7 runs (spin-polarised): from 14 s (9 atoms, 72 k-points) to 75 s (18 atoms, 150 k-points, light settings) on 4 vCPUs (Intel Xeon), summing to 4.5 min.", "Our DFT code, r²SCAN single point, 7 runs (spin-polarised): from 16 s (18 atoms, 216 k-points, light settings) to 2.6 min (36 atoms, 144 k-points, light settings) on 16 vCPUs, summing to 7.3 min.", "Our DFT code, r²SCAN relaxation, 4 runs (spin-polarised): from 22 s (9 atoms, 325 k-points, 6 steps) to 2.2 min (18 atoms, 392 k-points, 5 steps) on 16 vCPUs (Intel Xeon), summing to 3.9 min.", "Our DFT code, r²SCAN single point with band energies (9 atoms, 784 k-points, bands at 156 k-points, spin-polarised): 39 s on 16 vCPUs (Intel Xeon).", "Our DFT code, r²SCAN single point with density of states (9 atoms, 160 k-points, 1,280-point k-mesh for the density of states, spin-polarised): 24 s on 16 vCPUs (Intel Xeon).", "Our DFT code, r²SCAN+SOC single point with density of states (9 atoms, 160 k-points, 1,280-point k-mesh for the density of states): 41 s on 16 vCPUs (Intel Xeon).", "Together these used 3.8 vCPU-hours."]}}